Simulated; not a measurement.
{"formula": "Y6BiSb3Te2", "space_group": "C2/m", "property": "orbital make-up of the electronic states", "method": {"name": "r²SCAN+rVV10, with Löwdin's projections of the states", "program": "our DFT code", "known_error": "In our tests on 61 crystals, our DFT code and VASP agreed within 0.05 eV on a centre and 1 point on a share nine times in ten, but another choice of orbitals often changes a share by 10 to 60% of itself, and typically moves a centre by 0.1 eV, or by 0.3 for an early metal's d and 0.7 for a metal's p."}, "notes": ["Our DFT code projects the states on free atoms' orbitals, made orthogonal by Löwdin's method, and our own script averages over energy, so counts and shares are approximate.", "A shell's centre is the mean energy of the middle 80% of its filled states, over all its element's atoms, and its marks are the means around their 10% and 90% points. Its count includes its share of the bonds, so a formally empty shell has one too.", "Energies are from the Fermi level, and states are counted down to −17 eV. A shell may have gaps between its marks, so its centre is a mean and needn't be a level. Weight in a distant band can pull a mark far out, and the centre too.", "Densities of states are of both spins, and are converged to about 5%, except beside narrow peaks and in dips. Those at the Fermi level are averaged over about 0.1 eV, so beside a steep edge they take in its tail.", "The rest of the states lies in shells that aren't named, such as most elements' outer s, or in no orbital, as between the atoms. Most metals' empty p shells aren't projected on, so their neighbours' counts and shares take in part of that weight.", "The d shell of Y is wide enough to take in part of the neighbours' states, so its weight in the filled states and at the Fermi level can be too high.", "These states are calculated without spin–orbit coupling, which would split Bi 6p, Sb 5p and Te 5p."], "values": {"filled_shells": {"Y 4d": {"electrons_per_atom": 2.1, "centre_eV": null, "lower_mark_eV": null, "upper_mark_eV": -0.7}, "Bi 6s": {"electrons_per_atom": 1.6, "centre_eV": -11.36, "lower_mark_eV": -11.5, "upper_mark_eV": -10.7}, "Bi 6p": {"electrons_per_atom": 3.9, "centre_eV": -2.72, "lower_mark_eV": -4.3, "upper_mark_eV": -1.7}, "Sb 5s": {"electrons_per_atom": 1.5, "centre_eV": -9.89, "lower_mark_eV": -10.2, "upper_mark_eV": -9.2}, "Sb 5p": {"electrons_per_atom": 3.9, "centre_eV": -2.99, "lower_mark_eV": -4.5, "upper_mark_eV": -2.0}, "Te 5s": {"electrons_per_atom": 1.6, "centre_eV": -12.64, "lower_mark_eV": -12.9, "upper_mark_eV": -12.2}, "Te 5p": {"electrons_per_atom": 4.6, "centre_eV": -4.32, "lower_mark_eV": -5.3, "upper_mark_eV": -2.9}}, "states_at_the_fermi_level_per_eV_per_atom": 0.32, "mean_states_per_eV_per_atom_in_ranges_from_the_fermi_level": {"−1.5 to 0 eV": 0.15, "−0.3 to 0 eV": 0.27, "0 to 0.3 eV": 0.33, "0 to 1.5 eV": 0.62}, "shares_at_the_fermi_level_percent": {"Y 4d": 82, "Sb 5p": 6, "Te 5p": 4, "Bi 6p": 2, "the rest": 5}, "states_at_the_fermi_level_per_eV_per_atom_of_its_element": {"Y 4d": 0.52, "Bi 6s": 0.003, "Bi 6p": 0.09, "Sb 5s": 0.003, "Sb 5p": 0.075, "Te 5s": 0.003, "Te 5p": 0.069}}, "structure": {"cell": {"a": 19.089, "b": 4.376, "c": 8.754, "beta": 103.4}, "sites": [["Y", "4i", 0.1638, 0, 0.5893], ["Y", "4i", 0.1677, 0, 0.0761], ["Y", "4i", 0.4976, 0, 0.2525], ["Bi", "2a", 0, 0, 0], ["Sb", "2c", 0, 0, 0.5], ["Sb", "4i", 0.3324, 0, 0.1673], ["Te", "4i", 0.3326, 0, 0.6655]], "relaxed_in": "r²SCAN+rVV10", "starting_structure": "a calculated one from the Alexandria database"}, "ground_state": {"method": "r²SCAN+rVV10", "program": "our DFT code", "energy_above_hull_meV_per_atom": 2, "magnetic_order": "none"}, "notes_on_the_results": {"notes": ["Part of Y 4d lies far down, among the s bands, which pull its lower mark down to −8.4 eV, and can pull its centre too, which comes out at −3.21 eV, so neither is given as a value.", "Within 1.5 eV of the Fermi level the density of states, per eV and atom and averaged over about 0.1 eV, is highest (1.05) at the upper end of that range. Within 1.5 eV of the Fermi level it is lowest (0.080) at −1.05 eV."]}, "run_times": {"this_property": ["Our DFT code, r²SCAN+rVV10 single point with density of states (12 atoms, 256 k-points, 2,048-point k-mesh for the density of states): 1.7 min on 16 vCPUs (AMD EPYC)."]}}